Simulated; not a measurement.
{"formula": "Sc2HfFe9", "space_group": "R-3m", "property": "magnetic ground state among collinear orders", "method": {"name": "r²SCAN", "program": "dft", "known_error": "On metals of V to Ni other than oxides and halides in our tests, it told rightly whether a magnet has a net moment or is an antiferromagnet in 82 of 96, made strong magnets' net moments 14% too large on average, and gave moments to 13 of 22 that have no magnetic order. Its competing phases and elements may have used any of our builds. Put on one zero, their energies agreed within 0.13 meV per atom in nine of ten, but about one magnetic run in fifty ended in another state."}, "notes": ["The moments are spins alone, and a site's is that within a sphere whose radius is about 0.4 of its atom's shortest bond.", "A label such as Fe1 counts that element's sites, in the structure's order.", "The values with spin–orbit coupling rest on a further run, with no atom moved and the spins started along c. All the others leave it out.", "Moments that are too large can reverse the polarisation's sign, as they do in iron.", "r²SCAN puts the magnetic metals Cr, Fe and Co too low in energy beside many of their compounds, so one that has been made can seem unstable, most of all where that element is among its competing phases.", "In our tests r²SCAN made most magnetic metals' net moments too large, a few by over half. A weak moment can be several times too large, and even a large one may not be real."], "caution": "Some of these results are doubtful; see the notes after them.", "structure": {"cell": {"a": 4.942, "c": 23.974}, "sites": [["Sc", "6c", 0, 0, 0.1431], ["Hf", "3a", 0, 0, 0], ["Fe", "3b", 0, 0, 0.5], ["Fe", "6c", 0, 0, 0.3329], ["Fe", "18h", 0.1663, 0.8337, 0.2507]], "relaxed_in": "r²SCAN", "starting_structure": "a calculated one from the Alexandria database"}, "values": {"magnetic_order": "ferrimagnetic", "kind_of_order_is_decided_in_this_method": true, "net_moment_μB_per_formula_unit": 18.35, "magnetisation_T": 1.27, "site_moments_μB": {"Sc": -0.64, "Hf": -0.59, "Fe1": 2.44, "Fe2": 2.57, "Fe3": 2.56}, "spin_polarisation_at_fermi_level_percent": -34, "with_spin_orbit": {"sizes_of_spin_moments_μB": {"Sc": 0.64, "Hf": 0.57, "Fe": {"from": 2.44, "to": 2.57}}, "net_spin_moment_μB_per_formula_unit": 18.52}, "without_it_on_the_same_k_points": {"sizes_of_spin_moments_μB": {"Sc": 0.64, "Hf": 0.57, "Fe": {"from": 2.44, "to": 2.57}}, "net_spin_moment_μB_per_formula_unit": 18.52}, "list_of_orders": [{"order": "parallel spins on Fe1, Fe2 and Fe3 with Sc and Hf opposed", "energy_meV_per_magnetic_atom": 0}, {"order": "spins opposed in none of the Fe2–Fe3 pairs at 2.43 Å, all at 2.45 Å and none of the Fe1–Fe3 pairs at 2.47 Å", "energy_meV_per_magnetic_atom": 123}, {"order": "spins opposed in all of the Fe2–Fe3 pairs at 2.43 Å, none at 2.45 Å and none of the Fe1–Fe3 pairs at 2.47 Å", "energy_meV_per_magnetic_atom": 134}]}, "ground_state": {"method": "r²SCAN", "program": "dft", "energy_above_hull_meV_per_atom": 57}, "notes_on_the_results": {"notes": ["By their coarse meshes of k-points, the list's energies can be several meV off.", "The polarisation is averaged over about 0.1 eV, and is negative since it favours the minority spin.", "This is the lowest state found from 15 collinear starts. The list's distances and energies, per Fe, are from rougher runs with fewer k-points, on the structure relaxed from parallel spins. With the two compared states relaxed and with the full k-points, the best other state whose large spins aren't parallel lies 118 meV per Fe higher. The list leaves out further states, from +189 up."]}}